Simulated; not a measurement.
{"formula": "Sr2BiFeO6", "space_group": "P2_1/c", "property": "band gap", "method": {"name": "HSE06, without phonons or spin–orbit coupling, but for the values that name the coupling", "program": "dft", "known_error": "In our tests on 44 magnetic insulators of 3d metals, HSE06 missed the measured gap, mostly an edge of absorption, by 0.7 eV on average, and was usually too wide."}, "notes": ["That is with the moments along c, and is only an estimate, since a magnet's band edges may be other states in the two methods.", "Coordinates of k are in the reciprocal axes of the conventional cell.", "The remaining notes are on the crystal's structure and ground state.", "r²SCAN+U can choose the wrong magnetic order, or give one to a crystal that really has none."], "structure": {"cell": {"a": 5.726, "b": 5.735, "c": 9.886, "beta": 125.24}, "sites": [["Sr", "4e", 0.2567, 0.0287, 0.7507], ["Bi", "2a", 0, 0, 0], ["Fe", "2d", 0.5, 0, 0.5], ["O", "4e", 0.1898, 0.013, 0.2559], ["O", "4e", 0.2571, 0.7122, 0.0349], ["O", "4e", 0.3237, 0.2223, 0.0354]], "relaxed_in": "r²SCAN+U (U = 2.5 eV on Fe)", "starting_structure": "a calculated one from the Alexandria database"}, "values": {"band_gap_eV": 1.94, "gap_type": "direct", "valence_top_at": "Γ", "conduction_bottom_at": "Γ", "least_direct_gap_eV": 1.94, "band_gap_with_spin_orbit_eV": 1.95, "sizes_of_the_largest_moments_within_atomic_spheres_μB": {"Fe": 4.0}}, "ground_state": {"method": "r²SCAN+U", "program": "dft", "energy_above_hull_meV_per_atom": 0, "band_gap_eV": 1.15, "band_gap_with_spin_orbit_eV": 1.17, "magnetic_order": "antiferromagnetic"}, "notes_on_the_results": {"notes": ["The valence bands are as high at the zone-boundary point k = (0, 0, 0.5), to within 0.01 eV.", "The conduction bands are as low at the zone-boundary point k = (0.5, 0.5, 0), to within 0.01 eV.", "The gap with spin–orbit coupling is HSE06's, plus the 0.01 eV that the coupling adds to the gap in r²SCAN+U on this structure."]}, "run_times": {"this_property": ["HSE06 single point with band energies (20 atoms, 36 k-points, bands at 4 k-points, spin-polarised): 48 s on 16 vCPUs (AMD EPYC)."]}}